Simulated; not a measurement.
{"material": "amorphous Zr₀.₉Si₀.₁O₂ on Ga₂AsP", "family": "amorphous insulators on silicon, germanium and other cubic channels", "design": {"channel": "Ga2AsP", "host": "Zr", "guest": "Si", "share": 0.1, "nitrogen": 0}, "what": "one periodic stack of amorphous Zr₀.₉Si₀.₁O₂ and Ga₂AsP(001), with two interfaces", "formula": "Ga48Zr36As20O92P20Si4", "method": "A stack is periodic, with two abrupt interfaces on Ga₂AsP(001), and has no native oxide, interlayer, hydrogen or fixed charge. Both of the channel's faces end in Ga. The insulator has just enough extra anions to take the electrons of the faces' cut bonds. The channel is an unstrained, ordered cell of eight atoms, and not a random alloy. The insulator was melted and quenched between the faces by the learned potential PET-MAD, with every mass set to 25 u, under restraints that keep the channel whole, its back bonds free of anions, the anions apart and the film unpolarised. Then r²SCAN relaxed it for up to about eight steps at one k-point, with the channel's inner planes held, and lined up the two sides by the potentials at their atoms. The insulator's edges are medians over 6 cells of the glass alone, which PET-MAD quenched and r²SCAN relaxed. They are from PBE0 with 1/ε∞ of exact exchange, in one snapshot of PET-MAD's zero-point and 300 K vibrations. The channel's edges are HSE06's at r²SCAN's lattice, with the valence edge raised as spin–orbit coupling raises r²SCAN's. The code is our DFT code, but for the channel's lattice and spin–orbit shift and the glass's ε∞, which are VASP's.", "check_against_measurements": {"summary": "This method failed its check, against internal photoemission from one group on 12 channels and photoemission from seven groups on silicon. Between channels, a change in the insulator's conduction edge over the channel's valence edge was 0.68 eV off (root mean square), where 0.5 was allowed and predicting no change gives 0.70. A change of insulator was 0.69 eV off for electrons, against 0.64, and 0.87 for holes, against 0.92. Without silica, both were about twice as far off as predicting no change. Against internal photoemission, the conduction edges of insulators other than silica lay 0.5 eV too low on silicon, on average, and 0.5 eV too high on germanium. Barriers for holes were 0.7 eV too high on average, and Al₂O₃'s and HfO₂'s on silicon 0.9 to 2.3 eV too high. Nine of the alloy channels weren't compared, SiGe among them. The channel's gap, which the barrier for electrons subtracts, is unchecked, as are the density, the permittivity and the bonds.", "properties": {}}, "caveats": ["The potential feels no long-range field, and it sets where the ions near the interface end up, and so the interface's dipole. Melting eight pairs again in r²SCAN moved their mean barriers by up to 0.7 eV, and the standard errors leave that out.", "A stack has a gap if r²SCAN gives it over 0.3 eV at its one k-point. The others are averaged in, and the mean is unsound if they are the majority.", "By our own rule, a cell is partly crystallised if its cations' strongest Bragg peak is over half a perfect crystal's. Glassy ones have 0.15 to 0.4 of it, and some lie between.", "The hybrid's gaps of these glasses can miss those of real films by about 2 eV either way. Silica's is 9.9 eV against a measured 8.9 (Afanas'ev and Stesmans, 2000)."], "this_stack": {"electron_barrier_ev": 1.262, "hole_barrier_ev": 2.622, "r2scan_gap_at_one_k_point_ev": 1.875}, "mean_of_all_stacks": {"electron_barrier_ev": 1.263, "hole_barrier_ev": 2.621, "percent_with_a_gap": 100.0}, "partly_crystallised": false, "strongest_bragg_peak_of_the_cations": 0.234, "mean_atom_of_the_channel_faces": {"bonds_to_insulator_anions": 2.062, "bonds_to_insulator_cations": 0.125, "bonds_along_the_face": 0.0, "share_with_under_four_bonds": 0.062}, "largest_force_left_ev_angstrom": 1.017, "quench_ps": 14.1, "structure_from_learned_potential": {"lattice_angstrom": [[11.115, 0.0, 0.0], [0.0, 11.115, 0.0], [0.0, 0.0, 30.527]], "sites_fractional": [["Ga", 0.0322, 0.0051, 0.4501], ["Ga", 0.2686, 0.2116, 0.4841], ["Ga", 0.0053, 0.4924, 0.4592], ["Ga", 0.2712, 0.7799, 0.4476], ["Ga", 0.4984, 0.0071, 0.4386], ["Ga", 0.7022, 0.2238, 0.4484], ["Ga", 0.485, 0.4746, 0.454], ["Ga", 0.7792, 0.8009, 0.4573], ["P", 0.1242, 0.3602, 0.416], ["As", 0.3582, 0.1445, 0.4088], ["P", 0.1308, 0.8757, 0.4027], ["As", 0.3722, 0.6186, 0.4102], ["P", 0.6179, 0.3756, 0.4057], ["As", 0.8778, 0.1294, 0.4126], ["P", 0.6351, 0.8764, 0.4071], ["As", 0.8742, 0.6298, 0.4162], ["Ga", 0.007, 0.2549, 0.3658], ["Ga", 0.2496, 0.0071, 0.362], ["Ga", 0.0006, 0.7449, 0.3643], ["Ga", 0.2338, 0.4906, 0.3673], ["Ga", 0.4982, 0.2497, 0.3619], ["Ga", 0.754, 0.0053, 0.3634], ["Ga", 0.506, 0.7444, 0.3647], ["Ga", 0.7494, 0.5072, 0.3653], ["P", 0.125, 0.125, 0.3186], ["As", 0.375, 0.375, 0.3186], ["P", 0.125, 0.625, 0.3186], ["As", 0.375, 0.875, 0.3186], ["P", 0.625, 0.125, 0.3186], ["As", 0.875, 0.375, 0.3186], ["P", 0.625, 0.625, 0.3186], ["As", 0.875, 0.875, 0.3186], ["Ga", 0.0044, 0.0, 0.2731], ["Ga", 0.2456, 0.25, 0.2731], ["Ga", 0.0044, 0.5, 0.2731], ["Ga", 0.2456, 0.75, 0.2731], ["Ga", 0.5044, 0.0, 0.2731], ["Ga", 0.7456, 0.25, 0.2731], ["Ga", 0.5044, 0.5, 0.2731], ["Ga", 0.7456, 0.75, 0.2731], ["P", 0.125, 0.375, 0.2276], ["As", 0.375, 0.125, 0.2276], ["P", 0.125, 0.875, 0.2276], ["As", 0.375, 0.625, 0.2276], ["P", 0.625, 0.375, 0.2276], ["As", 0.875, 0.125, 0.2276], ["P", 0.625, 0.875, 0.2276], ["As", 0.875, 0.625, 0.2276], ["Ga", 0.0044, 0.25, 0.1821], ["Ga", 0.2456, 0.0, 0.1821], ["Ga", 0.0044, 0.75, 0.1821], ["Ga", 0.2456, 0.5, 0.1821], ["Ga", 0.5044, 0.25, 0.1821], ["Ga", 0.7456, 0.0, 0.1821], ["Ga", 0.5044, 0.75, 0.1821], ["Ga", 0.7456, 0.5, 0.1821], ["P", 0.125, 0.125, 0.1365], ["As", 0.375, 0.375, 0.1365], ["P", 0.125, 0.625, 0.1365], ["As", 0.375, 0.875, 0.1365], ["P", 0.625, 0.125, 0.1365], ["As", 0.875, 0.375, 0.1365], ["P", 0.625, 0.625, 0.1365], ["As", 0.875, 0.875, 0.1365], ["Ga", 0.0019, 0.0022, 0.0889], ["Ga", 0.2514, 0.2445, 0.0922], ["Ga", 0.0082, 0.4981, 0.0916], ["Ga", 0.2436, 0.7527, 0.0887], ["Ga", 0.5101, 0.9966, 0.0893], ["Ga", 0.7505, 0.2447, 0.0904], ["Ga", 0.4974, 0.5071, 0.0918], ["Ga", 0.7498, 0.7501, 0.0909], ["P", 0.1337, 0.3729, 0.0497], ["As", 0.3801, 0.1246, 0.0431], ["P", 0.1191, 0.876, 0.0396], ["As", 0.3757, 0.6329, 0.0431], ["P", 0.6247, 0.3775, 0.0494], ["As", 0.8765, 0.1252, 0.0407], ["P", 0.639, 0.8775, 0.0444], ["As", 0.8883, 0.6289, 0.0441], ["Ga", 0.0183, 0.2544, 0.002], ["Ga", 0.2258, 0.0242, 0.9995], ["Ga", 0.98, 0.7709, 0.9902], ["Ga", 0.2613, 0.4832, 0.0031], ["Ga", 0.4886, 0.281, 0.003], ["Ga", 0.7725, 0.9773, 0.9921], ["Ga", 0.5304, 0.7416, 0.0003], ["Ga", 0.7193, 0.5322, 0.0124], ["O", 0.6386, 0.8375, 0.7948], ["O", 0.4962, 0.3535, 0.5705], ["O", 0.3044, 0.2542, 0.6164], ["O", 0.1065, 0.6387, 0.7088], ["Zr", 0.693, 0.0931, 0.6204], ["O", 0.1608, 0.0798, 0.6588], ["Zr", 0.4502, 0.7566, 0.6913], ["O", 0.7937, 0.8305, 0.6918], ["O", 0.8709, 0.0683, 0.6433], ["O", 0.6311, 0.6258, 0.9785], ["Zr", 0.4077, 0.1629, 0.8351], ["O", 0.3197, 0.4875, 0.8657], ["O", 0.2335, 0.0091, 0.5755], ["O", 0.9584, 0.9359, 0.5657], ["O", 0.4802, 0.0188, 0.8033], ["O", 0.4654, 0.8356, 0.9586], ["O", 0.387, 0.8997, 0.4622], ["O", 0.7109, 0.0655, 0.9479], ["O", 0.0507, 0.3981, 0.8686], ["Zr", 0.1577, 0.9417, 0.7113], ["O", 0.5181, 0.742, 0.6327], ["O", 0.591, 0.6561, 0.7228], ["O", 0.4971, 0.5412, 0.5099], ["O", 0.8937, 0.7956, 0.7805], ["O", 0.0759, 0.4785, 0.7696], ["O", 0.0532, 0.0231, 0.8073], ["O", 0.0112, 0.6845, 0.939], ["O", 0.2232, 0.6322, 0.8097], ["Zr", 0.0245, 0.4929, 0.9269], ["O", 0.5047, 0.1101, 0.5974], ["Zr", 0.3352, 0.9335, 0.5266], ["O", 0.5196, 0.8932, 0.7272], ["Zr", 0.8898, 0.8731, 0.6403], ["O", 0.8443, 0.5556, 0.9068], ["O", 0.5015, 0.061, 0.8876], ["Zr", 0.1915, 0.4407, 0.8217], ["O", 0.4033, 0.3435, 0.4924], ["O", 0.0611, 0.5256, 0.5811], ["O", 0.2475, 0.0719, 0.7479], ["O", 0.9624, 0.3589, 0.9606], ["O", 0.0152, 0.0691, 0.7209], ["Zr", 0.9976, 0.1872, 0.6703], ["O", 0.9322, 0.8907, 0.4773], ["O", 0.8632, 0.5892, 0.7436], ["O", 0.3604, 0.6079, 0.7096], ["O", 0.7341, 0.6714, 0.8471], ["O", 0.1481, 0.0589, 0.4902], ["Zr", 0.8712, 0.5676, 0.569], ["O", 0.4822, 0.8649, 0.5492], ["Zr", 0.8302, 0.3037, 0.5372], ["Zr", 0.0893, 0.6525, 0.6411], ["Zr", 0.1779, 0.3658, 0.594], ["O", 0.053, 0.8448, 0.6653], ["O", 0.7055, 0.6288, 0.5699], ["Zr", 0.7547, 0.7407, 0.7441], ["O", 0.9386, 0.1719, 0.5202], ["O", 0.904, 0.4567, 0.5082], ["Zr", 0.9057, 0.7244, 0.8842], ["O", 0.2956, 0.487, 0.5564], ["Zr", 0.1625, 0.6385, 0.5395], ["O", 0.2684, 0.9922, 0.9415], ["Zr", 0.4799, 0.2852, 0.6407], ["Zr", 0.0756, 0.1089, 0.5531], ["Zr", 0.1799, 0.1271, 0.9075], ["Zr", 0.4275, 0.3859, 0.9101], ["Zr", 0.6982, 0.4979, 0.8719], ["O", 0.5483, 0.2687, 0.9475], ["O", 0.7812, 0.8785, 0.8663], ["Si", 0.9118, 0.8434, 0.5283], ["O", 0.6486, 0.2375, 0.6525], ["Zr", 0.029, 0.6694, 0.7742], ["O", 0.4613, 0.2421, 0.7794], ["Zr", 0.9204, 0.0066, 0.8497], ["Zr", 0.6466, 0.1702, 0.9036], ["Zr", 0.1871, 0.8768, 0.8294], ["Zr", 0.3451, 0.2335, 0.7334], ["Zr", 0.615, 0.7779, 0.5803], ["O", 0.5358, 0.526, 0.897], ["O", 0.5361, 0.7959, 0.869], ["O", 0.3803, 0.3898, 0.9777], ["O", 0.3869, 0.1103, 0.5139], ["O", 0.9998, 0.6415, 0.8405], ["O", 0.1829, 0.5097, 0.9522], ["O", 0.1803, 0.2606, 0.5339], ["O", 0.3199, 0.4301, 0.7662], ["O", 0.1358, 0.5709, 0.4812], ["O", 0.7871, 0.1334, 0.853], ["O", 0.0083, 0.1422, 0.8827], ["Si", 0.4989, 0.8939, 0.7796], ["O", 0.3128, 0.8969, 0.6742], ["O", 0.1636, 0.288, 0.7177], ["O", 0.6658, 0.4145, 0.7398], ["O", 0.2655, 0.0266, 0.8561], ["O", 0.7153, 0.9056, 0.6089], ["O", 0.5215, 0.2873, 0.8638], ["O", 0.2953, 0.7912, 0.8752], ["O", 0.7976, 0.4247, 0.8208], ["O", 0.0346, 0.8702, 0.8704], ["O", 0.7649, 0.8187, 0.5197], ["O", 0.5987, 0.1075, 0.4735], ["Zr", 0.8364, 0.4079, 0.7529], ["O", 0.2005, 0.7184, 0.5996], ["Zr", 0.3183, 0.0508, 0.6344], ["O", 0.7144, 0.1582, 0.562], ["Zr", 0.3875, 0.6523, 0.8397], ["O", 0.1271, 0.1495, 0.9732], ["O", 0.3006, 0.247, 0.8944], ["O", 0.6776, 0.3091, 0.5014], ["O", 0.4244, 0.3777, 0.693], ["O", 0.915, 0.691, 0.621], ["Zr", 0.0897, 0.1755, 0.771], ["Si", 0.4215, 0.4388, 0.5355], ["Si", 0.6668, 0.801, 0.8466], ["O", 0.3907, 0.8022, 0.7932], ["O", 0.5155, 0.566, 0.8053], ["O", 0.2224, 0.2527, 0.8093], ["O", 0.9385, 0.2616, 0.7917], ["O", 0.8712, 0.8696, 0.9642], ["O", 0.2303, 0.7883, 0.5075], ["O", 0.4197, 0.1445, 0.68], ["Zr", 0.2085, 0.4866, 0.7167], ["O", 0.1385, 0.8299, 0.7661], ["O", 0.9761, 0.7117, 0.534], ["Zr", 0.8917, 0.2928, 0.8563], ["O", 0.9123, 0.3144, 0.7017], ["Zr", 0.4113, 0.9094, 0.9062], ["O", 0.8301, 0.4035, 0.5896], ["Zr", 0.5434, 0.1914, 0.5337], ["Zr", 0.505, 0.5002, 0.745], ["O", 0.0462, 0.2371, 0.6045], ["O", 0.753, 0.3327, 0.8974], ["O", 0.1752, 0.4745, 0.6504]]}, "structure_after_r2scan": {"lattice_angstrom": [[11.115, 0.0, 0.0], [0.0, 11.115, 0.0], [0.0, 0.0, 30.527]], "sites_fractional": [["Ga", 0.032, 0.9977, 0.4519], ["Ga", 0.2753, 0.1953, 0.4873], ["Ga", 0.0046, 0.484, 0.4593], ["Ga", 0.2739, 0.7726, 0.4483], ["Ga", 0.5004, 0.998, 0.4402], ["Ga", 0.7016, 0.2163, 0.4495], ["Ga", 0.485, 0.4654, 0.4563], ["Ga", 0.7795, 0.7927, 0.4585], ["P", 0.1239, 0.3561, 0.4152], ["As", 0.36, 0.1375, 0.411], ["P", 0.1331, 0.8713, 0.4037], ["As", 0.3741, 0.6112, 0.4113], ["P", 0.6189, 0.3708, 0.4073], ["As", 0.8794, 0.1255, 0.4142], ["P", 0.6374, 0.8709, 0.4074], ["As", 0.8754, 0.6255, 0.4169], ["Ga", 0.0059, 0.2527, 0.3656], ["Ga", 0.2481, 0.0054, 0.3625], ["Ga", 0.0005, 0.7436, 0.3646], ["Ga", 0.2321, 0.4884, 0.3673], ["Ga", 0.4966, 0.2483, 0.3628], ["Ga", 0.7534, 0.004, 0.3639], ["Ga", 0.5046, 0.7413, 0.3651], ["Ga", 0.7488, 0.5051, 0.3657], ["P", 0.125, 0.125, 0.3186], ["As", 0.375, 0.375, 0.3186], ["P", 0.125, 0.625, 0.3186], ["As", 0.375, 0.875, 0.3186], ["P", 0.625, 0.125, 0.3186], ["As", 0.875, 0.375, 0.3186], ["P", 0.625, 0.625, 0.3186], ["As", 0.875, 0.875, 0.3186], ["Ga", 0.0044, 0.0, 0.2731], ["Ga", 0.2456, 0.25, 0.2731], ["Ga", 0.0044, 0.5, 0.2731], ["Ga", 0.2456, 0.75, 0.2731], ["Ga", 0.5044, 0.0, 0.2731], ["Ga", 0.7456, 0.25, 0.2731], ["Ga", 0.5044, 0.5, 0.2731], ["Ga", 0.7456, 0.75, 0.2731], ["P", 0.125, 0.375, 0.2276], ["As", 0.375, 0.125, 0.2276], ["P", 0.125, 0.875, 0.2276], ["As", 0.375, 0.625, 0.2276], ["P", 0.625, 0.375, 0.2276], ["As", 0.875, 0.125, 0.2276], ["P", 0.625, 0.875, 0.2276], ["As", 0.875, 0.625, 0.2276], ["Ga", 0.0044, 0.25, 0.1821], ["Ga", 0.2456, 0.0, 0.1821], ["Ga", 0.0044, 0.75, 0.1821], ["Ga", 0.2456, 0.5, 0.1821], ["Ga", 0.5044, 0.25, 0.1821], ["Ga", 0.7456, 0.0, 0.1821], ["Ga", 0.5044, 0.75, 0.1821], ["Ga", 0.7456, 0.5, 0.1821], ["P", 0.125, 0.125, 0.1365], ["As", 0.375, 0.375, 0.1365], ["P", 0.125, 0.625, 0.1365], ["As", 0.375, 0.875, 0.1365], ["P", 0.625, 0.125, 0.1365], ["As", 0.875, 0.375, 0.1365], ["P", 0.625, 0.625, 0.1365], ["As", 0.875, 0.875, 0.1365], ["Ga", 0.002, 0.9997, 0.088], ["Ga", 0.2494, 0.2452, 0.0921], ["Ga", 0.0069, 0.5008, 0.0912], ["Ga", 0.2427, 0.7516, 0.0885], ["Ga", 0.5111, 0.9968, 0.089], ["Ga", 0.7481, 0.2466, 0.0905], ["Ga", 0.4976, 0.5068, 0.0914], ["Ga", 0.7477, 0.7522, 0.0894], ["P", 0.1321, 0.3754, 0.0493], ["As", 0.3764, 0.1204, 0.0441], ["P", 0.1136, 0.8661, 0.0396], ["As", 0.376, 0.6316, 0.0424], ["P", 0.6209, 0.375, 0.048], ["As", 0.875, 0.1284, 0.0408], ["P", 0.638, 0.8806, 0.0408], ["As", 0.8841, 0.6293, 0.0425], ["Ga", 0.0184, 0.2551, 0.002], ["Ga", 0.2242, 0.0128, 0.002], ["Ga", 0.9672, 0.7624, 0.9835], ["Ga", 0.2585, 0.4845, 0.0016], ["Ga", 0.4818, 0.2749, 0.0034], ["Ga", 0.7788, 0.9847, 0.99], ["Ga", 0.5257, 0.7418, 0.9977], ["Ga", 0.7146, 0.5313, 0.0114], ["O", 0.6397, 0.8243, 0.7978], ["O", 0.4979, 0.3345, 0.5727], ["O", 0.3052, 0.2333, 0.6185], ["O", 0.1184, 0.6204, 0.7107], ["Zr", 0.7027, 0.0737, 0.6222], ["O", 0.1692, 0.046, 0.6639], ["Zr", 0.4554, 0.7337, 0.6987], ["O", 0.809, 0.8056, 0.7031], ["O", 0.8776, 0.0416, 0.6467], ["O", 0.6341, 0.6312, 0.9778], ["Zr", 0.3896, 0.1317, 0.8362], ["O", 0.3113, 0.4729, 0.8643], ["O", 0.236, 0.9903, 0.5781], ["O", 0.9641, 0.9255, 0.5643], ["O", 0.445, 0.9659, 0.81], ["O", 0.4513, 0.8228, 0.9541], ["O", 0.3926, 0.8885, 0.4647], ["O", 0.7378, 0.0538, 0.9371], ["O", 0.0565, 0.369, 0.8672], ["Zr", 0.159, 0.9092, 0.7148], ["O", 0.5251, 0.7214, 0.6398], ["O", 0.5991, 0.6308, 0.7292], ["O", 0.4967, 0.5276, 0.5131], ["O", 0.8898, 0.7349, 0.7981], ["O", 0.0745, 0.4477, 0.7688], ["O", 0.0146, 0.01, 0.8234], ["O", 0.9616, 0.6587, 0.9354], ["O", 0.2367, 0.5851, 0.7948], ["Zr", 0.0267, 0.4835, 0.9221], ["O", 0.5118, 0.0889, 0.5991], ["Zr", 0.3379, 0.9168, 0.5288], ["O", 0.5309, 0.883, 0.7274], ["Zr", 0.887, 0.8494, 0.6479], ["O", 0.8583, 0.5053, 0.8826], ["O", 0.4884, 0.0402, 0.8883], ["Zr", 0.1919, 0.4047, 0.8206], ["O", 0.405, 0.3296, 0.4944], ["O", 0.064, 0.5113, 0.5828], ["O", 0.2362, 0.0388, 0.7537], ["O", 0.9644, 0.3566, 0.9589], ["O", 0.013, 0.0356, 0.7252], ["Zr", 0.0121, 0.1626, 0.6746], ["O", 0.9328, 0.8783, 0.4773], ["O", 0.8681, 0.5611, 0.7443], ["O", 0.3722, 0.5728, 0.7102], ["O", 0.7104, 0.6444, 0.8448], ["O", 0.151, 0.0426, 0.4928], ["Zr", 0.8735, 0.5555, 0.5694], ["O", 0.4775, 0.8451, 0.5562], ["Zr", 0.834, 0.292, 0.5375], ["Zr", 0.0932, 0.633, 0.6421], ["Zr", 0.1815, 0.3442, 0.5956], ["O", 0.0551, 0.8196, 0.6678], ["O", 0.7056, 0.6114, 0.573], ["Zr", 0.7559, 0.7076, 0.7515], ["O", 0.9444, 0.1611, 0.5216], ["O", 0.9027, 0.4475, 0.5083], ["Zr", 0.8938, 0.6848, 0.8684], ["O", 0.2984, 0.4693, 0.5594], ["Zr", 0.1674, 0.6214, 0.5408], ["O", 0.2568, 0.9764, 0.9435], ["Zr", 0.4809, 0.2553, 0.6425], ["Zr", 0.0756, 0.088, 0.555], ["Zr", 0.1668, 0.1168, 0.9122], ["Zr", 0.4138, 0.3679, 0.9102], ["Zr", 0.6637, 0.4661, 0.8599], ["O", 0.5354, 0.2436, 0.9478], ["O", 0.758, 0.8463, 0.8742], ["Si", 0.9156, 0.8299, 0.5285], ["O", 0.6491, 0.2087, 0.6567], ["Zr", 0.0409, 0.6334, 0.7751], ["O", 0.4529, 0.1874, 0.7796], ["Zr", 0.8842, 0.9945, 0.8815], ["Zr", 0.6321, 0.1596, 0.9007], ["Zr", 0.1353, 0.8627, 0.8374], ["Zr", 0.3318, 0.2004, 0.7347], ["Zr", 0.6135, 0.7573, 0.5857], ["O", 0.5321, 0.4977, 0.9012], ["O", 0.5138, 0.7659, 0.8667], ["O", 0.3725, 0.3811, 0.9774], ["O", 0.3919, 0.0946, 0.5171], ["O", 0.0505, 0.6265, 0.8429], ["O", 0.1795, 0.5172, 0.951], ["O", 0.1841, 0.2442, 0.5362], ["O", 0.3215, 0.3843, 0.7656], ["O", 0.1372, 0.5534, 0.4836], ["O", 0.7812, 0.1202, 0.8533], ["O", 0.9891, 0.1368, 0.898], ["Si", 0.5007, 0.8673, 0.7788], ["O", 0.3155, 0.8634, 0.6793], ["O", 0.1534, 0.2557, 0.7166], ["O", 0.6655, 0.3894, 0.7342], ["O", 0.2411, 0.0048, 0.8614], ["O", 0.7181, 0.8829, 0.6146], ["O", 0.5053, 0.2677, 0.8619], ["O", 0.2789, 0.768, 0.865], ["O", 0.772, 0.3811, 0.8137], ["O", 0.0023, 0.8452, 0.8802], ["O", 0.7685, 0.804, 0.5215], ["O", 0.6022, 0.0961, 0.4752], ["Zr", 0.8372, 0.3784, 0.7501], ["O", 0.2034, 0.7023, 0.6015], ["Zr", 0.3228, 0.0143, 0.6373], ["O", 0.7212, 0.1475, 0.5647], ["Zr", 0.3761, 0.6315, 0.8321], ["O", 0.1311, 0.1454, 0.978], ["O", 0.2882, 0.2316, 0.8938], ["O", 0.6776, 0.297, 0.5035], ["O", 0.4248, 0.3453, 0.6951], ["O", 0.9161, 0.6733, 0.6234], ["Zr", 0.0729, 0.1295, 0.7788], ["Si", 0.4238, 0.4217, 0.5379], ["Si", 0.6491, 0.7772, 0.8494], ["O", 0.4165, 0.7461, 0.7783], ["O", 0.5202, 0.515, 0.8094], ["O", 0.2169, 0.2181, 0.8095], ["O", 0.9437, 0.249, 0.7934], ["O", 0.8957, 0.8967, 0.9618], ["O", 0.2345, 0.7721, 0.5087], ["O", 0.415, 0.1145, 0.6815], ["Zr", 0.2155, 0.4628, 0.7178], ["O", 0.1233, 0.81, 0.7728], ["O", 0.9805, 0.6989, 0.5355], ["Zr", 0.8827, 0.2872, 0.857], ["O", 0.9062, 0.2818, 0.7005], ["Zr", 0.3889, 0.8894, 0.9016], ["O", 0.838, 0.3908, 0.59], ["Zr", 0.5495, 0.1755, 0.5358], ["Zr", 0.508, 0.466, 0.7448], ["O", 0.0529, 0.2113, 0.6082], ["O", 0.7305, 0.3177, 0.8946], ["O", 0.1764, 0.4541, 0.6524]]}, "definitions": "The barrier for holes is the channel's valence edge less the insulator's, and that for electrons is the insulator's conduction edge less the channel's. By our own rule, the glass's valence edge passes over one filled level for every 20 anions, which in oxides usually puts it 0.2 to 0.7 eV under the highest, and with nitrogen can put it further. Its conduction edge passes over up to as many empty levels that are spread over fewer than ten atoms.", "run_times": ["r²SCAN and HSE06 on the channel's crystal in our DFT code (8 atoms): 49 s on 16 vCPUs (AMD EPYC).", "melt, quench and vibrations of the glass with PET-MAD, 6 runs (99 atoms): 1,009 to 1,249 s each on 4 vCPUs (Intel Xeon).", "r²SCAN relaxation of the glass in our DFT code, 6 runs (99 atoms): 98 to 351 s each on 16 vCPUs (AMD EPYC, Intel Xeon).", "levels of the glass in our DFT code, once with HSE06 and twice with dielectric-dependent PBE0, 6 runs (99 atoms): 183 to 368 s each on 16 vCPUs (AMD EPYC).", "melt and quench of the insulator on the channel with PET-MAD, 10 runs (220 atoms): 783 to 2,062 s each on 16 vCPUs (AMD EPYC, Intel Xeon).", "r²SCAN relaxation of the stack in our DFT code, 10 runs (220 atoms): 161 to 301 s each on 16 vCPUs (AMD EPYC)."]}